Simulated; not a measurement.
{"material": "amorphous Al₃₅Ti₇Te₅₈ oxide", "nominal_atomic_percent": {"Al": 12.39, "O": 64.6, "Te": 20.53, "Ti": 2.48}, "how_its_cells_were_made": "The learned potential PET-MAD-S 1.6 cooled 6 melts of about 98 atoms (starting temperature 2900 to 3400 K) at 64 to 75 K/ps, with its pressure corrected to DFT's, to 45% of their starting temperature, and then to 300 K in a few ps. VASP, in r²SCAN+rVV10 without spin, then relaxed each glass's atoms and volume at 0 K. Springs kept the hot anions from pairing. So fast a quench leaves more disorder than a real glass has, and the composition may really crystallise or unmix.", "cells": 6, "density": {"method": "The volume that VASP's r²SCAN+rVV10 gave after the learned potential's quench.", "known_error": "It was 4% from the measured density (root mean square) in 45 oxide glasses and dense films.", "g_per_cm3": 4.74}, "thermal_conductivity": {"method": "Calculated by the harmonic theory of Allen and Feldman, in r²SCAN+rVV10 without spin, by our plane-wave PAW DFT code. That relaxed each cell's atoms again at its volume, to 0.003 eV/Å, and found its force constants by perturbation theory, at 500 eV and Γ. They were interpolated to 4×4×4 wavevectors, with the long-ranged forces of the Born charges. A mode's diffusivity sums its couplings to the others by the heat flux, and we gave that sum's delta function a Gaussian's standard deviation of 1.1 to 1.2 meV, which is four spacings of the lower half of the modes. The modes have Bose–Einstein statistics, and the structure is frozen at every temperature. Anharmonicity, the long free paths of sound waves, any electrons' heat and a film's interfaces are left out.", "known_error": "It usually reads low, and it failed its check on films. For about 55 bulk oxide glasses at room temperature, it gave a median 0.8 of the measured value, and 0.65 to 1.1 for eight in ten. About a quarter of those were measured as diffusivities, which we multiplied by our own heat capacities. For 19 oxide and nitride films the median was 0.8 too, but that range was 0.5 to 1.6, and it predicted the changes between one laboratory's films no better than assuming none. In–Zn and In–Ga–Zn oxides read 0.45 to 0.75, and no oxide of Hf or Zr could be checked. Other temperatures are nearly unchecked, and the cold values can be much lower still, as Si₃N₄'s was at 100 K.", "numerical_tests": "In tests on three to fourteen oxide cells each, other k-points, a higher cutoff or HSE06 moved the value at 300 K by under 2%. Twice the atoms moved Al₂O₃'s by 2%, and SiO₂'s by −1 ± 8%. VASP's force constants, with our own sum, agreed within 3% in two cells.", "at_300_k_w_per_m_k": 0.568, "its_standard_error_over_the_cells": 0.01, "by_cell_at_300_k_w_per_m_k": {"1": 0.594, "2": 0.555, "3": 0.594, "4": 0.586, "5": 0.549, "6": 0.529}, "thermal_diffusivity_at_300_k_mm2_per_s": 0.269, "by_temperature_w_per_m_k": {"100 K": 0.302, "150 K": 0.402, "200 K": 0.474, "250 K": 0.528, "300 K": 0.568, "400 K": 0.619, "500 K": 0.649, "600 K": 0.668}}, "minimum_thermal_conductivity": {"method": "Cahill and Pohl's formula, for comparison, with the speeds of sound from Voigt's averages of VASP's r²SCAN+rVV10 elastic constants. For those a learned potential proposed how the ions follow a strain.", "known_error": "For about 75 oxides and nitrides, the value at 300 K was a median 1.0 times the measured one, and 0.7 to 1.6 for eight in ten. Such cells' Young's moduli average about a fifth under the measured ones, so the speeds are probably a tenth low.", "longitudinal_and_transverse_speeds_km_per_s": [3.92, 2.21], "at_300_k_w_per_m_k": 0.73, "at_high_temperature_w_per_m_k": 0.78}, "thermodynamics": {"method": "Our harmonic sums over the same r²SCAN+rVV10 modes of our DFT code, at constant volume.", "known_error": "They weren't checked against measurements. They leave out anharmonicity, expansion, the glass transition and the configurational entropy.", "heat_capacity_j_per_g_k": {"100 K": 0.195, "150 K": 0.282, "200 K": 0.351, "250 K": 0.405, "300 K": 0.445, "400 K": 0.5, "500 K": 0.532, "600 K": 0.552}, "vibrational_entropy_at_300_k_j_per_k_and_mole_of_atoms": 20.4, "zero_point_energy_mev_per_atom": 71.9}, "vibrations": {"method": "Our sums over the same harmonic r²SCAN+rVV10 modes and Allen–Feldman diffusivities of our DFT code, with the cells pooled. A participation ratio is 1 where all atoms share a mode's energy equally.", "known_error": "They weren't checked against measurements. In four cells of various glasses, VASP's wavenumbers agreed within about 5 cm⁻¹ (root mean square). So small a cell describes the lowest band poorly, and overstates a localised mode's participation ratio.", "columns": ["per cent of the modes", "their mean diffusivity in mm²/s", "per cent of the conductivity at 300 K", "their mean participation ratio at Γ", "per cent of the infrared intensity at Γ, by the Born charges of every cell"], "by_wavenumber_per_cm": {"0 to 100": [12.0, 0.432, 26.0, 0.25, 1.2], "100 to 200": [16.9, 0.282, 23.1, 0.35, 4.2], "200 to 300": [16.1, 0.267, 19.3, 0.4, 9.8], "300 to 400": [12.6, 0.234, 11.9, 0.35, 11.1], "400 to 500": [10.3, 0.183, 6.6, 0.25, 11.6], "500 to 600": [9.2, 0.168, 4.5, 0.21, 17.9], "600 to 700": [7.8, 0.214, 4.0, 0.19, 19.0], "700 to 800": [7.5, 0.199, 2.9, 0.18, 14.0], "800 to 900": [6.1, 0.172, 1.6, 0.13, 9.0], "900 to 1000": [1.5, 0.079, 0.1, 0.05, 1.9], "1000 to 1100": [0.1, 0.03, 0.0, 0.02, 0.3]}}, "dielectric_response": {"method": "Perturbation theory in r²SCAN+rVV10 by our DFT code, on a shifted 2×2×2 mesh, with the ions' part from the harmonic modes at Γ. One soft mode can dominate that part in a cell, so these are medians over every cell.", "known_error": "These weren't themselves checked against measurements. In 356 oxide cells both constants were a median 2% above those of a method in VASP, whose static constant erred by about 25% against measured oxides. That one was 1.6 to 1.8 times too high for five of nine films with much La or Zr, and only 0.4 to 0.6 of the four highest measured constants, those of Nb₂O₅, SrTa₂O₆, LaLuO₃ and a bismuth borate.", "electronic_dielectric_constant": 3.89, "static_dielectric_constant": 13.4, "mean_born_charges_e": {"Al": 3.1, "O": -2.03, "Te": 3.95, "Ti": 4.5}}, "run_times": ["r²SCAN+rVV10 relaxation, perturbation theory with a field and Allen–Feldman sums in our DFT code, 6 runs (96 to 99 atoms): 423 to 738 s each on 16 vCPUs (AMD EPYC)."]}